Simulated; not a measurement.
{"formula": "Cs2PbO3", "space_group": "Cmcm", "property": "large polarons", "method": {"name": "r²SCAN, by Fröhlich's model and Feynman's solution of it, from the band masses, the Born charges and the vibrations at Γ", "program": "dft", "known_error": "In our tests on six simple semiconductors and halides, the electrons' coupling lay within 20% of the value that follows from measurements in five (listed by Devreese, arXiv:cond-mat/0004497) and was half of it in CuCl (whose measured phonon we took from memory), and holes, edges of d or f bands and compounds of Pb, Bi or Po weren't tested."}, "notes": ["Spin–orbit coupling is left out. Where an edge is made of the levels of Pb, other than s levels, it can change that carrier's mass severalfold, and the other values change with the mass.", "Masses are in electron masses, at the polar phonons' energy from each band edge, and α is the Fröhlich coupling. The model leaves out short-range forces, which can trap a carrier whatever its α.", "Here k is in the reciprocal vectors of the cell that is given.", "The remaining notes are on the crystal's structure and ground state.", "The gap in r²SCAN is typically 20 to 30% too narrow, by our tests."], "caution": "Some of these results are doubtful; see the notes after them.", "structure": {"cell": {"a": 11.381, "b": 7.843, "c": 6.087}, "sites": [["Cs", "8g", 0.1627, 0.1459, 0.25], ["Pb", "4c", 0, 0.5889, 0.25], ["O", "4c", 0, 0.849, 0.25], ["O", "8e", 0.3757, 0, 0]], "relaxed_in": "r²SCAN", "starting_structure": "a calculated one from the Materials Project"}, "values": {"electron_frohlich_coupling": null, "electron_polaron_binding_meV": null, "electron_polaron_mass_m_e": null, "hole_frohlich_coupling": null, "hole_polaron_binding_meV": null, "hole_polaron_mass_m_e": null, "mean_longitudinal_polar_phonon_meV": null}, "ground_state": {"method": "r²SCAN", "program": "dft", "energy_above_hull_meV_per_atom": 0, "magnetic_order": "none"}, "notes_on_the_results": {"notes": ["A polar vibration is so soft that the coupling depends on small errors in the forces. The lowest polar one lies at 15 cm⁻¹, and its kinetic energy is 49% O, 32% Cs and 19% Pb. Adding (2.5 meV)² to the square of each vibration's energy changes the coupling by more than our limit of 8%.", "ε∞ is 3.70 and ε₀ is too large to be sure of, and 1/ε∞ − 1/ε₀, as a mean over directions, is 0.240. The longitudinal polar modes that screen most lie between 4 and 63 meV. One mean stands for them only roughly. Of all this, only ε∞ counts as a value.", "Electrons, at Γ: the conductivity mass is 0.50, and α uses ⟨√m⟩² = 0.51. Summed over the polar modes, α is 5.06, and with a mean phonon of 20 meV the length √(ħ/2mω) is 19.2 Å. The polaron is bound by 111 meV, and its mass is 2.2. None of these numbers for the electrons counts as a value, since they rest on that soft vibration.", "Holes, at a point near k = (0.33, 0, 0): the conductivity mass is 3.4, and α uses ⟨√m⟩² = 4.7. Summed over the polar modes, α is 15.21, and with a mean phonon of 20 meV the length √(ħ/2mω) is 6.3 Å. The polaron is bound by 553 meV, and its mass is 8800. With the band's anisotropy, the coupling is taken to add to the polaron's mass as α = 19.71 would in a round band. By direction and band, the masses run from about 1.7 to 20 or more, so one mass stands for them only roughly. The polaron's binding and mass are unsure, since so strongly coupled a carrier may well trap itself and hop, which a large polaron's model doesn't describe. None of these numbers for the holes counts as a value, since they rest on that soft vibration.", "The lowest vibration at Γ, at 15 cm⁻¹, is too near zero to tell whether the crystal would distort."]}, "run_times": {"this_property": ["r²SCAN DFPT Γ-point phonons, permittivity and Born charges with their ground state (12 atoms, 72 k-points, further k-points of its own for the field's response): 35 s on 16 vCPUs (AMD EPYC).", "r²SCAN single point with band energies, 3 runs (12 atoms, 36 k-points): from 10 s (bands at 10 k-points) to 22 s (bands at 56 k-points) on 4 vCPUs (AMD EPYC), summing to 45 s.", "r²SCAN single point with band energies (12 atoms, 36 k-points, bands at 98 k-points): 7 s on 16 vCPUs (AMD EPYC).", "Together these used 14 vCPU-minutes."]}}